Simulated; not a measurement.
{"formula": "Ta2N", "space_group": "P-31m", "property": "surface energy and work function", "of": {"face": "(0 0 0 1)", "termination": "half a plane of N, with 3 Ta at 1.25 Å beneath it as cut"}, "method": {"name": "r²SCAN on a slab", "program": "dft", "known_error": "In our r²SCAN tests, work functions were 0.2 eV too low on average and up to 0.7 (37 faces of 16 crystals), and five elements' mean surface energies within 21% of measurement; compounds' are untested."}, "notes": ["The surface stress is rough: in our test on one face of a metal, it went from 0.8 to 1.9 N/m with the mesh and the thickness.", "The cut leaves half of one plane on each side, and a face that ends in a whole plane can have very different values.", "The cut breaks 37.1 Ta–Ta (3.06 Å) and 24.7 Ta–N (2.16 Å) bonds per nm², for the two new faces together.", "The slab is bare and stoichiometric. A learned potential (PET-OMat) chose its cut and starting positions, from which r²SCAN relaxed it. A reconstruction may have been missed, and no other thickness was tried.", "The values leave out spin–orbit coupling."], "structure": {"cell": {"a": 5.292, "c": 4.928}, "sites": [["Ta", "6k", 0.3333, 0, 0.2466], ["N", "1a", 0, 0, 0], ["N", "2d", "1/3", "2/3", 0.5]], "relaxed_in": "r²SCAN", "starting_structure": "a calculated one from the Materials Project", "slab": {"atoms": 54, "thickness_A": 14.8, "surface_cell": {"a": 5.29, "b": 9.17, "gamma": 90.0}}}, "values": {"surface_energy_J_per_m2": 2.82, "work_function_eV": 4.85, "tensile_surface_stress_averaged_over_directions_N_per_m": 1.4, "outer_atoms_move_out_from_slab_middle_A": {"N": -0.29}}, "ground_state": {"method": "r²SCAN", "program": "dft", "energy_above_hull_meV_per_atom": 0, "magnetic_order": "none"}, "notes_on_the_results": {"notes": ["Another cut of this face gives 3.11 J/m², as the mean of its two sides."]}, "run_times": {"this_property": ["The learned potential PET-OMat, first guess at the structure, which DFT may not use (9 atoms): 10 s on 4 vCPUs (Intel Xeon).", "The learned potential PET-OMat, screening and relaxations of candidate slabs, 3 runs (at most 112 atoms): from 56 s (1 face) to 3.6 min (12 faces) on 16 vCPUs (Intel Xeon), summing to 5.6 min.", "r²SCAN relaxation in a fixed cell, 6 runs (cell with vacuum): from 43 s (27 atoms, 49 k-points, 5 steps) to 30 min (90 atoms, 15 k-points, 6 steps) on 16 vCPUs (AMD EPYC), summing to 50 min.", "r²SCAN single point, 12 runs: from 7 s (9 atoms, 1,694 k-points) to 12 min (90 atoms, 32 k-points, cell with vacuum) on 16 vCPUs, summing to 23 min.", "Together these used 21 vCPU-hours.", "These runs were for 6 cuts of its faces together."]}}